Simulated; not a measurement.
{"formula": "Mg2PdAu", "space_group": "P4/mmm", "property": "plasma frequency and Fermi velocity", "method": {"name": "r²SCAN", "program": "The DFT code and BoltzTraP2 26.3.1", "known_error": "In our tests on 28 metals, its plasma frequencies missed the measured ones by 13% in the median and were mostly too high, most of all in the magnets Fe and FeSn, at 1.7 and 2.6 times the measured."}, "notes": ["BoltzTraP2 interpolated the bands from 294 irreducible k-points. The sums over the Fermi surface are at 300 K, without spin–orbit coupling. The plasma frequency is Drude's, unscreened. All electrons are taken to have one mean free path λ, which isn't calculated. Correlations that make electrons heavier are left out."], "values": {"plasma_frequency_eV": 7.77, "rms_fermi_velocity_1e5_m_per_s": 11.4, "resistivity_times_mean_free_path_1e-16_ohm_m2": 9.61, "lowest_plasma_frequency_eV": 7.53, "highest_plasma_frequency_eV": 7.89, "resistivity_times_mean_free_path_along_best_axis_1e-16_ohm_m2": 9.37, "resistivity_times_mean_free_path_along_worst_axis_1e-16_ohm_m2": 10.1}, "structure": {"cell": {"a": 4.505, "c": 3.27}, "sites": [["Mg", "2e", 0, 0.5, 0.5], ["Pd", "1a", 0, 0, 0], ["Au", "1c", 0.5, 0.5, 0]], "relaxed_in": "r²SCAN", "starting_structure": "a calculated one from the Open Quantum Materials Database"}, "ground_state": {"method": "r²SCAN", "program": "dft", "energy_above_hull_meV_per_atom": 1, "magnetic_order": "none"}, "notes_on_the_results": {"notes": ["The plasma frequency is 7.89 eV in the ab plane and 7.53 along c, with a root mean square of 7.77. On their own k-mesh, these sums have 0.29 states per eV and atom at the Fermi level.", "The resistivity times λ is 9.37 × 10⁻¹⁶ Ω m² in the ab plane and 10.1 along c, with a harmonic mean of 9.61."]}, "run_times": {"this_property": ["r²SCAN single point with band energies, 3 runs (4 atoms, 648 k-points): from 13 s (bands at 117 k-points) to 16 s (bands at 294 k-points) on 4 vCPUs (Intel Xeon), summing to 44 s.", "BoltzTraP2, band interpolation and Boltzmann transport, 2 runs (4 atoms, 4 bands): 9 s (117 irreducible k-points) and 9 s (294 irreducible k-points) on 4 vCPUs (Intel Xeon).", "Together these used 4.1 vCPU-minutes."]}}